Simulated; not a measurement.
{"formula": "RbSm3F10", "space_group": "Fm-3m", "property": "surface energy and band edges", "of": {"face": "(1 1 1)", "termination": "3 F, with 3 F at 0.39 Å and RbSm3 at 0.90 Å beneath it as cut"}, "method": {"name": "r²SCAN on a slab, with HSE06 for the band edges that are marked so", "program": "our DFT code", "known_error": "In our tests on ten faces, ionisation energies were on average 0.4 eV off in HSE06 and 0.8 in r²SCAN, and up to 1.1 and 1.7 too low (MgO), and seven faces' affinities 0.3 and 0.4 eV off on average, and up to 0.9 and 1.2; the surface energy is untested."}, "notes": ["The cut breaks 9.8 Rb–F (3.29 Å) and 9.8 Sm–F (2.41 Å) bonds per nm², for the two new faces together.", "The band edges leave out the 4f levels of Sm, which may really lie in the gap and set the ionisation energy or the affinity.", "The slab is bare and stoichiometric. A learned potential (PET-OMat) chose its cut and starting positions, from which r²SCAN relaxed it, with its middle held. A reconstruction may have been missed.", "The remaining notes are on the crystal's structure and ground state.", "Sm is calculated as trivalent, with its 4f electrons held in the core, so their moment and levels are left out. Its PAW file is pslibrary's, regenerated with an added f projector that was set by agreement with VASP.", "Sm's empty 4f level may really lie below the conduction band, and narrow the gap.", "The gap in r²SCAN is usually too narrow, unless a real 4f level lies inside it."], "caution": "Some of these results are doubtful; see the notes after them.", "values": {"surface_energy_J_per_m2": 0.43, "ionisation_energy_eV": 8.75, "electron_affinity_eV": 1.24, "ionisation_energy_hse06_eV": 9.81, "electron_affinity_hse06_eV": 0.81, "gap_at_face_eV": 7.5, "tensile_surface_stress_averaged_over_directions_N_per_m": 1.7, "outer_atoms_move_out_from_slab_middle_A": {"F": 0.04}}, "structure": {"cell": {"a": 11.871}, "sites": [["Rb", "8c", 0.25, 0.25, 0.25], ["Sm", "24e", 0.2604, 0, 0], ["F", "32f", 0.3892, 0.3892, 0.3892], ["F", "48h", 0, 0.1659, 0.1659]], "relaxed_in": "r²SCAN", "starting_structure": "a measured one from the Crystallography Open Database", "slab": {"atoms": 84, "thickness_A": 20.6, "surface_cell": {"a": 8.39, "b": 8.39, "gamma": 120.0}}}, "ground_state": {"method": "r²SCAN", "program": "our DFT code", "energy_above_hull_meV_per_atom": 0, "magnetic_order_without_4f_moments": "none"}, "notes_on_the_results": {"notes": ["The gap is wider than any in our tests, so the band edges may be off by more than in those."]}, "run_times": {"this_property": ["The learned potential PET-OMat, first guess at the structure, which DFT may not use (28 atoms): 6 s on 4 vCPUs (AMD EPYC).", "The learned potential PET-OMat, screening and relaxations of candidate slabs, 4 runs: from 2.0 min (at most 128 atoms, 1 face) to 5.9 min (at most 200 atoms, 2 faces) on 16 vCPUs (AMD EPYC), summing to 16 min.", "Our DFT code, r²SCAN relaxation in a fixed cell, 6 runs (4 k-points, cell with vacuum): from 12 s (84 atoms, 4 steps) to 76 s (84 atoms, 5 steps) on 16 vCPUs, summing to 4.2 min.", "Our DFT code, r²SCAN single point, 7 runs (cell with vacuum): from 9 s (56 atoms, 9 k-points) to 88 s (140 atoms, 6 k-points) on 16 vCPUs, summing to 3.0 min.", "Our DFT code, r²SCAN single point, 5 runs: from 33 s (28 atoms, 36 k-points) to 63 s (56 atoms, 4 k-points, cell with vacuum) on 4 vCPUs (Intel Xeon), summing to 3.5 min.", "Our DFT code, r²SCAN single point with band energies, 3 runs (cell with vacuum): from 21 s (84 atoms, 9 k-points, bands at 7 k-points) to 95 s (140 atoms, 6 k-points, bands at 14 k-points) on 16 vCPUs (AMD EPYC), summing to 2.7 min.", "Our DFT code, r²SCAN single point with band energies (28 atoms, 16 k-points, bands at 1 k-point): 14 s on 4 vCPUs (Intel Xeon).", "Our DFT code, HSE06 single point, 3 runs: from 30 s (28 atoms, 16 k-points) to 18 min (56 atoms, 4 k-points, cell with vacuum) on 16 vCPUs (AMD EPYC), summing to 23 min.", "Our DFT code, HSE06 single point (84 atoms, 4 k-points, cell with vacuum): 47 min on 32 vCPUs (Intel Xeon).", "Together these used 39 vCPU-hours.", "These runs were for 3 cuts of its faces together."]}}